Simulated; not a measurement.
{"material": "amorphous Ge₂₁In₅Se₇₄", "family": "selector and phase-change alloys", "design": {"base": "Se", "second": "Ge", "second_percent": 21, "third": "In", "third_percent": 5, "fourth": null, "fourth_percent": 0}, "nominal_atomic_percent": {"Ge": 21.0, "In": 5.0, "Se": 74.0}, "method": "One cell of this glass, which learned potentials quenched from the melt and DFT then relaxed. One cell's values scatter about the glass's. The melts were cooled under a load, which was chosen to bring six trial glasses near their measured densities. So fast a quench leaves more disorder than a real glass has, and the composition may really crystallise or unmix. VASP then calculated the cells in r²SCAN+rVV10 at one k-point, without spin. A cell counts as relaxed if no force is over 0.15 eV/Å. A learned potential proposes how the ions follow a strain or a field, and directions in which it slides are pinned. That can leave one cell's modulus a fifth too high. The moduli are Voigt's averages, an upper bound. Neighbours are counted within 0.4 Å of the sum of their covalent radii but not across four-membered rings, and their means are over the atoms. The mean bond length averages each kind of bond's median. The formation energy is from the elements' crystals and molecules, whose runs had their own cutoff and k-meshes, with no correction. The electrons' responses are plain r²SCAN's. The spectrum is of independent electrons on a finer mesh, with the empty bands raised by HSE06's shift. Tauc's line is fitted where α is 100,000 to 400,000 per cm. The index is at 1550 nm, from that spectrum alone. The index leaves out the defects' absorption, below the Tauc gap or under 0.25 eV in r²SCAN. A nearly gapless cell's index can be a fifth from the others'.", "check_against_measurements": {"summary": "Against measurements on chalcogenide films and glasses, this method's mean error, and its root-mean-square error in a change, were: density 3% low and 4% (32 cases, and 1 with no value); Young's modulus 14% low and 20% (32 cases); index 7% high and 11% (18 cases); dielectric constant κ 4% high and 24% (8 cases, and 2 with no value); Tauc gap 22% low and 29% (27 cases). Over amorphous materials of all sorts, they were 1% high and 2% for 50 bond lengths, and 1% high and 13% for 53 coordination numbers. Between like materials the Tauc gap did no better than predicting no change. There were too few cases to judge dielectric constant κ. No formation energy or thermal conductivity was compared.", "properties": {"density": {"bar": "met", "least_change_taken_as_resolved": "10%"}, "Young's modulus": {"bar": "missed, with an error in a change of 20%, against a bar of 13% and 44% for predicting no change", "least_change_taken_as_resolved": "22%"}, "refractive index": {"bar": "missed, with an error in a change of 11%, against a bar of 3.5% and 22% for predicting no change", "least_change_taken_as_resolved": "13%"}, "mean bond length": {"bar": "missed, with an error in a change of 2.7% among films, against a bar of 2% and 22% for predicting no change", "least_change_taken_as_resolved": "4%"}, "mean coordination number": {"bar": "missed, with an error in a change of 13% (15% among films), against a bar of 10% and 69% for predicting no change", "least_change_taken_as_resolved": "17%"}}, "failed": {"Tauc gap, between like materials": "an error in a change of 29%, against a bar of 9% and 24% for predicting no change"}}, "atoms_in_the_cell": {"Ge": 21, "In": 6, "Se": 75}, "density_g_per_cm3": 4.241, "youngs_modulus_gpa": 14.372, "mean_coordination": 2.588, "mean_bond_length_angstrom": 2.422, "formation_energy_ev_per_atom": -0.196, "refractive_index": 2.432, "tauc_gap_ev": 1.699, "bulk_modulus_gpa": 10.414, "shear_modulus_gpa": 5.658, "hse06_gap_between_levels_at_gamma_ev": 0.321, "failures": ["It gave no response to a field. Its gap in r²SCAN is under 0.25 eV, which is too narrow for a finite field."], "structure_from_the_learned_potential": {"cubic_cell_side_angstrom": 14.675, "positions_angstrom": {"Ge": [[2.112, 12.215, 2.464], [4.263, 0.563, 6.209], [9.26, 7.704, 8.113], [12.997, 2.551, 3.296], [8.898, 10.261, 13.548], [8.326, 10.743, 6.629], [1.528, 11.829, 11.893], [8.881, 9.962, 2.279], [12.516, 4.316, 12.523], [2.718, 8.505, 12.11], [13.56, 11.05, 3.81], [4.545, 5.486, 13.089], [2.988, 8.535, 6.648], [2.994, 2.443, 9.119], [0.087, 3.07, 9.618], [1.537, 9.813, 9.031], [5.633, 0.173, 9.602], [10.839, 8.709, 5.079], [7.163, 5.196, 0.047], [8.816, 10.597, 10.158], [3.722, 5.816, 4.653]], "In": [[14.522, 13.264, 14.44], [12.038, 1.358, 0.348], [1.107, 5.827, 14.224], [3.835, 13.908, 14.319], [10.085, 4.372, 1.351], [12.502, 13.972, 4.833]], "Se": [[2.522, 7.432, 3.374], [10.656, 10.764, 6.2], [0.8, 8.302, 10.713], [1.088, 5.374, 2.154], [8.365, 5.985, 9.532], [13.388, 6.274, 13.422], [0.686, 10.324, 2.416], [2.905, 12.401, 4.754], [8.109, 12.166, 8.528], [8.598, 2.152, 10.103], [12.9, 5.779, 9.387], [13.956, 1.44, 5.097], [7.456, 1.087, 8.377], [0.68, 9.061, 6.959], [7.032, 11.388, 14.524], [1.818, 14.122, 12.602], [8.119, 4.319, 6.547], [14.18, 2.493, 1.25], [10.527, 9.091, 9.518], [1.0, 14.208, 1.891], [10.423, 14.37, 6.348], [12.162, 12.567, 2.639], [6.745, 9.601, 1.329], [12.187, 13.946, 13.666], [8.141, 8.227, 12.516], [1.974, 4.494, 9.709], [11.66, 13.521, 8.158], [13.995, 12.072, 5.863], [10.718, 3.201, 13.663], [6.901, 9.457, 10.911], [11.15, 5.059, 10.741], [12.841, 8.754, 3.851], [4.377, 13.657, 7.983], [9.052, 6.564, 0.137], [7.684, 3.391, 1.475], [10.824, 1.761, 2.679], [1.076, 1.052, 8.864], [7.076, 11.593, 4.765], [8.992, 8.135, 3.734], [6.636, 5.168, 8.223], [6.035, 6.231, 4.123], [10.522, 9.962, 0.566], [9.992, 0.526, 11.017], [5.491, 14.259, 2.846], [6.514, 4.272, 12.602], [12.672, 4.665, 4.283], [3.635, 10.702, 11.875], [6.192, 0.717, 4.729], [11.916, 0.568, 9.673], [2.864, 3.824, 1.916], [4.458, 1.82, 10.854], [10.84, 6.839, 6.547], [2.275, 14.668, 5.062], [2.259, 8.132, 14.355], [5.19, 6.458, 0.469], [3.866, 9.677, 8.536], [13.928, 2.537, 11.803], [6.205, 13.192, 11.202], [3.788, 11.655, 0.919], [4.674, 1.172, 1.298], [11.965, 5.809, 2.382], [13.217, 3.896, 8.029], [0.006, 10.907, 13.386], [9.881, 11.704, 11.952], [3.287, 6.197, 6.935], [2.7, 4.013, 13.313], [3.917, 9.151, 4.581], [0.836, 12.004, 9.603], [8.905, 12.082, 3.395], [4.177, 2.776, 7.077], [7.35, 8.634, 7.089], [6.814, 4.091, 4.665], [3.08, 3.548, 4.23], [6.103, 14.503, 13.144], [4.381, 7.016, 11.27]]}}, "structure_relaxed_by_dft": {"cubic_cell_side_angstrom": 14.715, "positions_angstrom": {"Ge": [[2.03, 12.217, 2.407], [4.202, 0.652, 6.297], [9.115, 7.706, 7.966], [13.234, 2.482, 2.897], [8.895, 10.349, 13.443], [8.34, 10.846, 6.541], [1.383, 11.71, 12.041], [9.0, 10.207, 2.147], [12.385, 4.451, 12.47], [2.665, 8.433, 12.371], [13.75, 10.963, 3.968], [4.4, 5.384, 13.27], [3.2, 8.604, 6.933], [2.881, 2.569, 9.09], [14.678, 3.297, 9.537], [1.491, 9.673, 9.267], [5.43, 0.169, 9.654], [10.862, 8.744, 5.096], [7.037, 4.984, 0.157], [8.779, 10.563, 10.036], [4.617, 5.979, 4.812]], "In": [[14.355, 13.177, 14.476], [12.037, 1.373, 0.034], [0.88, 5.774, 14.266], [3.73, 13.864, 14.345], [9.961, 4.165, 1.291], [12.734, 13.968, 4.823]], "Se": [[3.835, 7.823, 3.484], [10.683, 10.818, 6.166], [0.738, 8.196, 10.979], [0.776, 5.783, 2.409], [8.144, 6.066, 9.394], [13.177, 6.306, 13.646], [0.898, 10.194, 2.687], [2.938, 12.802, 4.669], [8.094, 12.209, 8.465], [8.489, 2.1, 9.969], [12.78, 6.045, 9.414], [14.061, 1.576, 4.866], [7.279, 0.902, 8.352], [0.826, 8.799, 7.154], [7.056, 11.506, 14.43], [1.655, 14.029, 12.662], [8.767, 3.647, 6.732], [14.323, 2.415, 0.816], [10.456, 9.015, 9.396], [0.888, 14.18, 1.837], [10.624, 14.452, 6.261], [12.41, 12.429, 2.685], [6.833, 9.784, 1.298], [12.021, 13.839, 13.686], [8.099, 8.284, 12.535], [1.913, 4.654, 9.642], [11.727, 13.566, 8.157], [14.306, 12.145, 5.923], [10.608, 3.209, 13.557], [6.88, 9.437, 10.872], [11.016, 5.29, 10.751], [13.055, 8.687, 4.212], [4.08, 13.754, 8.021], [8.88, 6.405, 0.346], [7.564, 3.042, 1.407], [11.001, 1.813, 2.529], [0.923, 1.239, 8.79], [7.186, 11.749, 4.639], [9.145, 8.325, 3.55], [7.02, 4.644, 7.946], [6.975, 5.952, 4.266], [10.579, 10.114, 0.381], [9.95, 0.544, 10.919], [5.288, 14.046, 2.997], [6.354, 4.167, 12.715], [13.316, 4.855, 3.655], [3.528, 10.649, 12.113], [6.057, 0.719, 4.744], [11.929, 0.614, 9.648], [2.517, 4.282, 2.181], [4.295, 1.899, 10.847], [10.56, 6.725, 6.351], [2.296, 0.314, 4.892], [2.147, 8.029, 14.613], [5.082, 6.255, 0.662], [3.857, 9.701, 8.924], [13.875, 2.741, 11.74], [5.958, 13.248, 11.299], [3.809, 11.65, 1.005], [4.153, 0.88, 1.734], [11.503, 5.859, 2.675], [13.123, 4.199, 8.003], [14.569, 10.784, 13.541], [9.87, 11.726, 11.78], [4.104, 6.419, 7.087], [2.495, 3.959, 13.407], [4.222, 9.569, 5.009], [0.656, 11.834, 9.757], [9.012, 12.304, 3.303], [4.184, 2.866, 7.095], [7.274, 8.767, 6.928], [7.846, 3.82, 4.507], [3.33, 3.974, 4.353], [5.913, 14.662, 13.172], [4.372, 7.012, 11.543]]}}, "run_times": ["melt and quench on a learned NEP in LAMMPS, and an anneal on PET-MAD-S 1.6, 6 runs (98 to 102 atoms): 966 to 1,150 s each on 4 vCPUs (AMD EPYC).", "r²SCAN+rVV10 relaxation in VASP, 6 runs (98 to 102 atoms): 668 to 2,832 s each on 16 vCPUs (AMD EPYC).", "r²SCAN response to a field in VASP, with no result, 3 runs: 81 to 267 s each on 16 vCPUs (AMD EPYC, Intel Xeon).", "r²SCAN+rVV10 elastic constants in VASP, 6 runs (98 to 102 atoms): 741 to 2,376 s each on 16 vCPUs (AMD EPYC, Intel Xeon).", "HSE06 levels in VASP, 4 runs (98 to 102 atoms): 224 to 280 s each on 16 vCPUs (AMD EPYC).", "r²SCAN optical spectrum in VASP, 4 runs (98 to 102 atoms): 642 to 1,061 s each on 16 vCPUs (AMD EPYC).", "r²SCAN response to a field in VASP (98 atoms): 1,925 s on 16 vCPUs (AMD EPYC).", "r²SCAN+rVV10 force constants in VASP (98 atoms): 491 s on 16 vCPUs (AMD EPYC)."]}